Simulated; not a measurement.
{"formula": "Ag2Al2Te3S", "space_group": "C2", "property": "surface energy and band edges", "of": {"face": "(1 1 -1)", "terminations": ["AgAlTe, with S at 0.25 Å beneath it as cut", "Ag, with Te at 0.19 Å beneath it as cut"]}, "method": {"name": "r²SCAN+rVV10 on a slab, with HSE06 for the band edges that are marked so", "program": "dft", "known_error": "In our tests on ten faces, ionisation energies were on average 0.4 eV off in HSE06 and 0.8 in r²SCAN, and up to 1.1 and 1.7 too low (MgO), and seven faces' affinities 0.3 and 0.4 eV off on average, and up to 0.9 and 1.2; the surface energy is untested."}, "notes": ["The cut breaks 4.0 Al–Te (2.61 to 2.62 Å), 2.0 Ag–S (2.55 Å) and 2.0 Ag–Te (2.76 Å) bonds per nm², for the two new faces together.", "The slab's two sides differ, so its energy and stress are their means, and any pair of numbers is in the order of the terminations.", "The slab is bare and stoichiometric. A learned potential (PET-OMat) chose its cut and starting positions, from which r²SCAN+rVV10 relaxed it, with its middle held. A reconstruction may have been missed.", "The values leave out spin–orbit coupling.", "The remaining notes are on the crystal's structure and ground state.", "r²SCAN+rVV10 puts Cu's and Ag's filled d levels too high, so such a compound's gap is typically 0.6 to 1.1 eV too narrow, and can close."], "caution": "Some of these results are doubtful; see the notes after them.", "values": {"mean_surface_energy_J_per_m2": 0.46, "ionisation_energy_eV": [5.46, 5.63], "electron_affinity_eV": [3.76, 3.93], "ionisation_energy_hse06_eV": [5.77, 5.93], "electron_affinity_hse06_eV": [3.61, 3.77], "mean_tensile_surface_stress_averaged_over_directions_N_per_m": 0.6, "outer_atoms_move_out_from_slab_middle_A": [{"Te": 0.47, "Ag": -0.65, "Al": -0.64}, {"Ag": -0.87}]}, "structure": {"cell": {"a": 12.931, "b": 6.252, "c": 6.12, "beta": 116.75}, "sites": [["Ag", "4c", 0.1121, 0, 0.8313], ["Al", "4c", 0.1183, 0.4647, 0.3849], ["Te", "2a", 0, 0.7032, 0], ["Te", "4c", 0.2476, 0.2207, 0.2635], ["S", "2b", 0, 0.2751, 0.5]], "relaxed_in": "r²SCAN+rVV10", "starting_structure": "a calculated one, made by putting other elements into a structure from the Materials Project or the Crystallography Open Database and relaxing it with the learned potential PET-OMat", "slab": {"atoms": 40, "thickness_A": 21.9, "surface_cell": {"a": 7.18, "b": 7.31, "gamma": 105.7}}}, "ground_state": {"method": "r²SCAN+rVV10", "program": "dft", "energy_above_hull_meV_per_atom": 37, "magnetic_order": "none"}, "notes_on_the_results": {"notes": ["Those differ slightly, which adds to the error of any difference between the runs, and can by itself fail a check.", "Relaxing moves Ag atoms by up to 1.2 Å, so the values are of a face that has rearranged, and may no longer end as it was cut.", "Another cut of this face gives 0.49 J/m², as the mean of its two sides."]}, "run_times": {"this_property": ["The learned potential PET-OMat, first guess at the structure, which DFT may not use (8 atoms): 7 s on 4 vCPUs (AMD EPYC).", "The learned potential PET-OMat, screening and relaxations of candidate slabs, 3 runs (at most 128 atoms): from 68 s (1 face) to 8.5 min (15 faces) on 16 vCPUs (AMD EPYC), summing to 12 min.", "r²SCAN+rVV10 single point, 13 runs: from 8 s (8 atoms, 54 k-points) to 1.7 min (24 atoms, 12 k-points, cell with vacuum) on 4 vCPUs, summing to 9.5 min.", "r²SCAN+rVV10 single point, 3 runs (cell with vacuum): from 14 s (24 atoms, 12 k-points) to 29 s (40 atoms, 9 k-points) on 16 vCPUs (AMD EPYC), summing to 68 s.", "r²SCAN+rVV10 relaxation in a fixed cell, 3 runs (24 atoms, 9 k-points, cell with vacuum): from 46 s (5 steps) to 2.0 min (6 steps) on 4 vCPUs, summing to 3.7 min.", "r²SCAN+rVV10 relaxation in a fixed cell, 3 runs (9 k-points, cell with vacuum): from 37 s (24 atoms, 7 steps) to 1.8 min (32 atoms, 5 steps) on 16 vCPUs, summing to 3.2 min.", "r²SCAN+rVV10 relaxation in a fixed cell (24 atoms, 9 k-points, cell with vacuum, 7 steps): 5 s on one H100 GPU.", "r²SCAN+rVV10 single point with band energies, 5 runs (bands at 20 k-points, cell with vacuum): from 47 s to 71 s (both of those: 32 atoms, 12 k-points) on 16 vCPUs (AMD EPYC), summing to 4.7 min.", "HSE06 single point with band energies (8 atoms, 50 k-points, bands at 4 k-points): 21 s on 16 vCPUs (AMD EPYC).", "r²SCAN+rVV10 single point with band energies, 2 runs (8 atoms, bands at 1 k-point): 7 s (50 k-points) and 8 s (32 k-points) on 4 vCPUs.", "HSE06 single point (24 atoms, 4 k-points, cell with vacuum): 5.2 min on 16 vCPUs (AMD EPYC).", "r²SCAN+rVV10 relaxation in a fixed cell, 3 runs (9 k-points, cell with vacuum): from 34 s (32 atoms, 5 steps) to 49 s (40 atoms, 6 steps) on 16 vCPUs (AMD EPYC), summing to 2.1 min.", "r²SCAN+rVV10 single point, 3 runs (cell with vacuum): from 17 s to 28 s (both of those: 32 atoms, 12 k-points) on 16 vCPUs (AMD EPYC), summing to 66 s.", "r²SCAN+rVV10 single point, 4 runs (24 atoms, 4 k-points, cell with vacuum): 22 to 25 s each on 4 vCPUs (AMD EPYC), summing to 92 s.", "HSE06 single point, 4 runs (24 atoms, 4 k-points, cell with vacuum): 23 to 33 s each on 16 vCPUs (AMD EPYC), summing to 2.0 min.", "Together these used 9.5 vCPU-hours and 5 s of an H100.", "These runs were for 5 cuts of its faces together."]}}